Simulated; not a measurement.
{"formula": "Fe2Si3", "space_group": "P-3m1", "property": "plasma frequency and Fermi velocity", "method": {"name": "r²SCAN", "program": "The DFT code and BoltzTraP2 26.3.1", "known_error": "In our tests on 28 metals, its plasma frequencies missed the measured ones by 13% in the median and were mostly too high, most of all in the magnets Fe and FeSn, at 1.7 and 2.6 times the measured."}, "notes": ["BoltzTraP2 interpolated the bands from 394 irreducible k-points. The sums over the Fermi surface are at 300 K, without spin–orbit coupling. The plasma frequency is Drude's, unscreened. All electrons are taken to have one mean free path λ, which isn't calculated. Correlations that make electrons heavier are left out.", "The remaining notes are on the crystal's structure and ground state.", "r²SCAN puts the magnetic metals Cr, Fe and Co too low in energy beside many of their compounds, so one that has been made can seem unstable, most of all where that element is among its competing phases."], "structure": {"cell": {"a": 3.807, "c": 4.634}, "sites": [["Fe", "2d", "1/3", "2/3", 0.1513], ["Si", "1a", 0, 0, 0], ["Si", "2d", "1/3", "2/3", 0.6417]], "relaxed_in": "r²SCAN", "starting_structure": "a calculated one from the Alexandria database"}, "values": {"plasma_frequency_eV": 4.83, "rms_fermi_velocity_1e5_m_per_s": 4.11, "resistivity_times_mean_free_path_1e-16_ohm_m2": 9.45, "lowest_plasma_frequency_eV": 4.26, "highest_plasma_frequency_eV": 5.09, "resistivity_times_mean_free_path_along_best_axis_1e-16_ohm_m2": 8.75, "resistivity_times_mean_free_path_along_worst_axis_1e-16_ohm_m2": 11.2}, "ground_state": {"method": "r²SCAN", "program": "dft", "energy_above_hull_meV_per_atom": 107, "magnetic_order": "none"}, "notes_on_the_results": {"notes": ["The plasma frequency is 5.09 eV in the ab plane and 4.26 along c, with a root mean square of 4.83. On their own k-mesh, these sums have 0.62 states per eV and atom at the Fermi level.", "The resistivity times λ is 8.75 × 10⁻¹⁶ Ω m² in the ab plane and 11.2 along c, with a harmonic mean of 9.45.", "The remaining notes are on the crystal's structure and ground state.", "Another structure of this formula, one built by analogy with a form of Ru₂Si₃, in space group Pbcn, lies 27 meV per atom below the crystal."]}, "run_times": {"this_property": ["r²SCAN single point with band energies, 3 runs (5 atoms, 900 k-points): from 8 s (bands at 320 k-points) to 10 s (bands at 131 k-points) on 4 vCPUs (AMD EPYC), summing to 27 s.", "BoltzTraP2, band interpolation and Boltzmann transport, 2 runs (5 atoms, 3 bands): 6 s (131 irreducible k-points) and 8 s (394 irreducible k-points) on 4 vCPUs (AMD EPYC).", "Together these used 2.7 vCPU-minutes."]}}